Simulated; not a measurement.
{"material": "amorphous Sb₂₈Ge₁₉Te₃₂Se₂₁", "nominal_atomic_percent": {"Ge": 19.0, "Sb": 28.0, "Se": 21.0, "Te": 32.0}, "how_its_cells_were_made": "A learned potential (a NEP) cooled 6 melts of about 100 atoms (starting temperature 1200 K) at 0.7 K/ps, under 0.3 GPa, and another, PET-MAD, annealed them. VASP, in r²SCAN+rVV10 without spin, then relaxed each glass's atoms and volume at 0 K. The melts were cooled under a load, which was chosen to bring six trial glasses near their measured densities. So fast a quench leaves more disorder than a real glass has, and the composition may really crystallise or unmix.", "remarks": ["Some of these results are doubtful; see the notes after them."], "cell": "Number 5 of 5. One cell's values scatter about the glass's.", "atoms_in_the_cell": {"Ge": 19, "Sb": 28, "Se": 21, "Te": 32}, "structure": {"method": "A learned potential's quench, last relaxed in r²SCAN+rVV10 by our DFT code.", "cubic_cell_side_angstrom": 14.557, "positions_angstrom": {"Ge": [[4.38, 5.12, 10.93], [2.67, 10.61, 3.85], [4.58, 10.63, 7.16], [13.83, 8.6, 8.37], [1.89, 3.77, 0.41], [4.46, 1.96, 8.79], [0.53, 11.18, 5.19], [4.69, 12.92, 8.63], [8.3, 10.09, 6.26], [9.52, 5.59, 12.19], [1.61, 4.69, 12.66], [5.86, 3.47, 12.07], [10.28, 0.18, 2.52], [2.6, 9.24, 1.67], [4.66, 14.28, 12.34], [8.93, 3.54, 9.23], [5.92, 10.22, 13.45], [3.6, 0.09, 4.94], [7.23, 14.48, 11.96]], "Sb": [[2.31, 8.16, 10.98], [9.83, 7.22, 8.77], [12.57, 14.18, 10.86], [12.12, 11.08, 3.59], [2.45, 6.58, 2.55], [4.81, 4.7, 4.83], [12.96, 8.68, 2.02], [10.19, 10.31, 10.29], [6.61, 14.52, 1.45], [8.28, 10.76, 2.18], [8.65, 5.88, 4.94], [4.05, 6.91, 8.92], [7.76, 1.81, 5.17], [14.19, 0.03, 4.07], [13.02, 6.4, 5.35], [8.47, 3.72, 1.18], [8.5, 13.78, 7.79], [11.89, 1.76, 6.94], [13.09, 9.98, 10.58], [5.95, 9.05, 9.11], [1.54, 3.53, 4.01], [2.3, 7.5, 6.19], [12.91, 4.85, 9.87], [1.51, 11.68, 12.69], [9.03, 8.26, 0.69], [8.92, 1.05, 0.14], [0.8, 1.13, 14.4], [11.92, 2.11, 13.7]], "Se": [[10.46, 3.46, 11.21], [10.25, 0.7, 9.02], [3.96, 4.77, 1.15], [6.57, 11.65, 6.02], [6.69, 1.98, 10.37], [9.46, 9.49, 4.27], [14.38, 12.27, 2.68], [13.31, 1.65, 1.35], [5.45, 0.26, 7.24], [7.37, 8.0, 6.9], [4.14, 8.86, 4.9], [0.02, 6.33, 8.15], [2.42, 3.8, 10.54], [1.18, 9.59, 14.29], [14.16, 2.73, 12.45], [11.54, 7.06, 10.75], [7.29, 4.8, 13.37], [7.94, 5.82, 10.04], [11.48, 6.83, 3.15], [8.1, 13.98, 3.64], [0.46, 7.96, 4.31]], "Te": [[6.83, 4.34, 6.77], [10.66, 12.19, 1.38], [3.07, 14.51, 10.2], [1.54, 9.85, 7.71], [9.85, 3.3, 3.91], [5.74, 2.43, 3.32], [5.21, 9.07, 1.12], [10.34, 12.59, 11.85], [7.41, 12.34, 14.11], [7.04, 12.59, 9.98], [13.99, 1.99, 8.72], [12.0, 8.82, 6.54], [10.27, 11.45, 7.65], [11.07, 4.57, 0.22], [3.38, 12.99, 14.32], [11.53, 8.97, 14.19], [13.77, 13.22, 13.46], [13.81, 12.33, 9.15], [6.82, 6.35, 2.97], [10.93, 4.89, 7.52], [13.43, 3.17, 4.66], [4.38, 12.52, 3.42], [11.77, 13.81, 5.49], [0.17, 5.63, 1.26], [2.26, 1.09, 2.69], [4.56, 1.96, 13.77], [2.86, 3.26, 6.52], [1.36, 13.6, 6.23], [4.36, 10.54, 11.35], [3.73, 6.69, 12.96], [14.5, 6.56, 11.97], [7.87, 8.66, 12.68]]}}, "density": {"method": "The volume that VASP's r²SCAN+rVV10 gave after the learned potential's quench.", "known_error": "It was about 4% under the measured density in 32 chalcogenide glasses and films.", "g_per_cm3": 5.67}, "thermal_conductivity": {"method": "Calculated by the harmonic theory of Allen and Feldman, in r²SCAN+rVV10 without spin, by our plane-wave PAW DFT code. That relaxed the cell's atoms again at its volume, to 0.003 eV/Å, and found its force constants by perturbation theory, at 300 eV and Γ. They were interpolated to 4×4×4 wavevectors, with the long-ranged forces of the Born charges. A mode's diffusivity sums its couplings to the others by the heat flux, and we gave that sum's delta function a Gaussian's standard deviation of 0.31 meV, which is four spacings of the lower half of the modes. The modes have Bose–Einstein statistics, and the structure is frozen at every temperature. Anharmonicity, the long free paths of sound waves, any electrons' heat and a film's interfaces are left out.", "known_error": "It usually reads low, and it failed its check on changes. For about 35 chalcogenide glasses and films at room temperature, it gave a median of about 0.75 of the measured value, and 0.6 to 1.15 for eight in ten. Most bulk selenides read about 0.7, as did Ge₂Sb₂Te₅, the best-measured film, while one laboratory's films and two Te-rich glasses mostly read high. It followed the changes among bulk Ge–Ga–Se glasses, but among like tellurides it did worse than assuming none. Other temperatures are unchecked, and many such glasses soften or crystallise below 600 K.", "at_300_k_w_per_m_k": 0.174, "along_x_y_and_z_at_300_k_w_per_m_k": [0.164, 0.188, 0.17], "by_temperature_w_per_m_k": {"100 K": 0.16, "150 K": 0.168, "200 K": 0.171, "250 K": 0.173, "300 K": 0.174, "400 K": 0.175, "500 K": 0.175, "600 K": 0.175}}, "dielectric_response": {"method": "Perturbation theory in r²SCAN+rVV10 by our DFT code, on one shifted k-point, with the ions' part from the harmonic modes at Γ. One soft mode can dominate that part in a cell.", "known_error": "These weren't checked against measurements, and defect levels in a quenched cell's gap can inflate them. In 99 chalcogenide cells the electronic constant was a median 6% above that of a method in VASP, and the static one 9%. In this cell, the program warned that the k-points may be too few for this response.", "electronic_dielectric_constant": 19.0, "static_dielectric_constant": 82.4, "mean_born_charges_e": {"Ge": 2.44, "Sb": 2.92, "Se": -3.01, "Te": -2.03}}, "notes_on_the_results": {"remarks": ["1 of the 6 melts ended with crystallites or stacked layers, and is left out."]}, "run_times": ["r²SCAN+rVV10 relaxation, perturbation theory with a field and Allen–Feldman sums in our DFT code (100 atoms): 1,072 s on 16 vCPUs (AMD EPYC)."]}